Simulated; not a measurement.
{"material": "amorphous Ge₅₀Te₃₃Se₁₇", "nominal_atomic_percent": {"Ge": 50.0, "Se": 17.0, "Te": 33.0}, "how_its_cells_were_made": "A learned potential (a NEP) cooled 6 melts of about 100 atoms (starting temperature 1200 K) at 0.7 K/ps, under 0.3 GPa, and another, PET-MAD, annealed them. VASP, in r²SCAN+rVV10 without spin, then relaxed each glass's atoms and volume at 0 K. The melts were cooled under a load, which was chosen to bring six trial glasses near their measured densities. So fast a quench leaves more disorder than a real glass has, and the composition may really crystallise or unmix.", "cells": 6, "density": {"method": "The volume that VASP's r²SCAN+rVV10 gave after the learned potential's quench.", "known_error": "It was about 4% under the measured density in 32 chalcogenide glasses and films.", "g_per_cm3": 5.33}, "thermal_conductivity": {"method": "Calculated by the harmonic theory of Allen and Feldman, in r²SCAN+rVV10 without spin, by our plane-wave PAW DFT code. That relaxed each cell's atoms again at its volume, to 0.003 eV/Å, and found its force constants by perturbation theory, at 300 eV and Γ. They were interpolated to 4×4×4 wavevectors. The long-ranged forces of the Born charges are left out in every cell, where the filled and empty levels at that k-point, which may be a defect's, lie within 0.5 eV, and the levels there are smeared by 0.05 eV. A mode's diffusivity sums its couplings to the others by the heat flux, and we gave that sum's delta function a Gaussian's standard deviation of 0.35 to 0.36 meV, which is four spacings of the lower half of the modes. The modes have Bose–Einstein statistics, and the structure is frozen at every temperature. Anharmonicity, the long free paths of sound waves, any electrons' heat and a film's interfaces are left out.", "known_error": "It usually reads low, and it failed its check on changes. For about 35 chalcogenide glasses and films at room temperature, it gave a median of about 0.75 of the measured value, and 0.6 to 1.15 for eight in ten. Most bulk selenides read about 0.7, as did Ge₂Sb₂Te₅, the best-measured film, while one laboratory's films and two Te-rich glasses mostly read high. It followed the changes among bulk Ge–Ga–Se glasses, but among like tellurides it did worse than assuming none. Other temperatures are unchecked, and many such glasses soften or crystallise below 600 K.", "numerical_tests": "In tests on about ten chalcogenide cells, another k-point moved the value at 300 K by up to 4%, and the recommended 500 eV by about 1% at most. Leaving out the Born charges' forces lowered it by 2 to 6%. VASP's force constants, with our own sum, gave 7% more in one cell. Twice the atoms moved GeSe₂'s by −1 ± 3%.", "at_300_k_w_per_m_k": 0.186, "its_standard_error_over_the_cells": 0.005, "by_cell_at_300_k_w_per_m_k": {"1": 0.198, "2": 0.175, "3": 0.187, "4": 0.176, "5": 0.2, "6": 0.178}, "thermal_diffusivity_at_300_k_mm2_per_s": 0.133, "by_temperature_w_per_m_k": {"100 K": 0.169, "150 K": 0.179, "200 K": 0.183, "250 K": 0.185, "300 K": 0.186, "400 K": 0.187, "500 K": 0.187, "600 K": 0.188}}, "minimum_thermal_conductivity": {"method": "Cahill and Pohl's formula, for comparison, with the speeds of sound from Voigt's averages of VASP's r²SCAN+rVV10 elastic constants. For those a learned potential proposed how the ions follow a strain.", "known_error": "It reads high. For about 35 chalcogenides, the value at 300 K was a median 1.3 times the measured one, and 1.1 to 2.1 for eight in ten. Such cells' Young's moduli average about 14% under the measured ones, so the speeds are probably a little low.", "longitudinal_and_transverse_speeds_km_per_s": [2.72, 1.51], "at_300_k_w_per_m_k": 0.33, "at_high_temperature_w_per_m_k": 0.34}, "thermodynamics": {"method": "Our harmonic sums over the same r²SCAN+rVV10 modes of our DFT code, at constant volume.", "known_error": "They weren't checked against measurements. They leave out anharmonicity, expansion, the glass transition and the configurational entropy.", "heat_capacity_j_per_g_k": {"100 K": 0.205, "150 K": 0.236, "200 K": 0.25, "250 K": 0.258, "300 K": 0.262, "400 K": 0.266, "500 K": 0.268, "600 K": 0.269}, "vibrational_entropy_at_300_k_j_per_k_and_mole_of_atoms": 43.5, "zero_point_energy_mev_per_atom": 22.8}, "vibrations": {"method": "Our sums over the same harmonic r²SCAN+rVV10 modes and Allen–Feldman diffusivities of our DFT code, with the cells pooled. A participation ratio is 1 where all atoms share a mode's energy equally.", "known_error": "They weren't checked against measurements. In four cells of various glasses, VASP's wavenumbers agreed within about 5 cm⁻¹ (root mean square). So small a cell describes the lowest band poorly, and overstates a localised mode's participation ratio.", "columns": ["per cent of the modes", "their mean diffusivity in mm²/s", "per cent of the conductivity at 300 K", "their mean participation ratio at Γ"], "by_wavenumber_per_cm": {"0 to 20": [1.6, 0.63, 7.9, 0.33], "20 to 40": [8.0, 0.335, 20.9, 0.45], "40 to 60": [12.8, 0.24, 23.8, 0.47], "60 to 80": [13.9, 0.182, 19.6, 0.49], "80 to 100": [10.6, 0.128, 10.4, 0.43], "100 to 120": [6.6, 0.076, 3.8, 0.29], "120 to 140": [6.1, 0.064, 2.9, 0.24], "140 to 160": [7.8, 0.059, 3.5, 0.25], "160 to 180": [8.3, 0.051, 3.1, 0.23], "180 to 200": [7.3, 0.035, 1.9, 0.18], "200 to 220": [6.3, 0.031, 1.4, 0.16], "220 to 240": [4.4, 0.015, 0.5, 0.08], "240 to 260": [3.4, 0.01, 0.2, 0.08], "260 to 280": [2.2, 0.006, 0.1, 0.05], "280 to 300": [0.6, 0.004, 0.0, 0.04], "300 to 320": [0.1, 0.0, 0.0, 0.03]}}, "run_times": ["r²SCAN+rVV10 relaxation, perturbation theory and Allen–Feldman sums in our DFT code, 6 runs (100 atoms): 854 to 1,180 s each on 16 vCPUs (AMD EPYC)."]}